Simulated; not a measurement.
{"formula": "InAlSb2", "space_group": "R3m", "property": "point defect", "of": {"defect": "Al on In's site"}, "method": {"name": "r²SCAN+rVV10 supercell at one k-point, searched from several starting structures in PBEsol, corrected for its size, and set against HSE06's band edges", "program": "VASP 6.6.1, with our DFT code for the band edges and the permittivity, and pydefect 0.10.1 for the correction", "known_error": "This sort of defect wasn't checked systematically, but donors' levels deeper than 0.1 eV were 0.4 eV from measured ones on average, and anion vacancies' 0.6 eV; formation energies were 0.5 eV off for Schottky and Frenkel pairs, nearly all in halides, and a like calculation of neutral oxygen vacancies was 0.8 eV off."}, "notes": ["Charges from +2 to −2 were calculated, in a supercell of 48 atoms whose images lie 11.9 Å apart. There, at one mean-value k-point, away from Γ, VASP relaxed 15 defect structures with PBEsol, and then, with r²SCAN+rVV10, the best at each charge that the defect held. A relaxation stops, often at its first step in the second functional, once it is predicted to gain under 4 meV more in the first or 8 meV in the second, and that gain is counted. One that runs out of steps may have up to 50 meV left. The size correction (after Kumagai and Oba) uses a static permittivity of 13.6 to 13.7 by axis.", "An electron that might trap itself beside it wasn't sought. Only the nearest neighbours are listed, so longer bonds may be left out.", "The remaining notes are on the crystal's structure and ground state.", "Without spin–orbit coupling, a narrow gap in r²SCAN+rVV10 of a compound of Sb, Te, Hg or Tl can be too wide as well as too narrow.", "With spin–orbit coupling a gap in r²SCAN+rVV10 is usually too narrow, so it needn't be nearer the real one than the gap without."], "values": {"host_band_gap_eV": 1.16, "stable_charges": [0], "transition_levels": [], "formation_energy_with_fermi_level_at_valence_band_top_eV": {"0": -0.04}, "formation_energy_with_fermi_level_in_mid_gap_eV": -0.04, "growth_for_these_energies": {"favours_the_defect": "most", "chemical_potentials_from_elements_at_0_K_eV": {"Al": -0.47, "In": -0.4}, "in_equilibrium_with": ["the phases into which the crystal would decompose, in its place", "solid AlSb from the Materials Project", "solid InSb from the Materials Project"]}}, "structure": {"cell": {"a": 4.48, "c": 21.959}, "sites": [["In", "3a", 0, 0, 0], ["Al", "3a", 0, 0, 0.4989], ["Sb", "3a", 0, 0, 0.1285], ["Sb", "3a", 0, 0, 0.6199]], "relaxed_in": "r²SCAN+rVV10", "starting_structure": "a calculated one from the Alexandria database"}, "ground_state": {"method": "r²SCAN+rVV10", "program": "our DFT code", "energy_above_hull_meV_per_atom": 15, "magnetic_order": "none"}, "notes_on_the_results": {"notes": ["Aligned by the mean electrostatic potential, HSE06's valence-band top lies 0.16 eV below r²SCAN+rVV10's, and its conduction-band bottom 0.07 eV above r²SCAN+rVV10's, whose gap is 0.93 eV with the supercell's settings. These values leave out spin–orbit coupling, which narrows the ground state's gap by 0.22 eV. Unless it is said below, a deep level stays put while those edges move, so its depth changes by that edge's shift.", "The defect is neutral at every Fermi level, with no level in the gap.", "At a charge of 0, it has 4 Sb at 2.65 to 2.70 Å, where In had 4 Sb at 2.78 to 2.82 Å.", "These energies put the crystal 14 meV per atom above its competing phases of other formulas, which is within the functional's error, so it is taken as level with them, which narrows the chemical potentials' range or fixes them.", "When neutral it costs about nothing, so it mixes freely with the host.", "The remaining notes are on the crystal's structure and ground state.", "The crystal lies 15 meV per atom above another structure of this formula, one from Alexandria in space group I-42d."]}, "run_times": {"this_property": ["Our DFT code, r²SCAN single point, 2 runs (4 atoms): 4 s (108 k-points) and 7 s (338 k-points) on 4 vCPUs (AMD EPYC).", "Our DFT code, r²SCAN single point with band energies, 3 runs (4 atoms, 196 k-points): from 6 s (bands at 3 k-points) to 10 s (bands at 98 k-points) on 4 vCPUs (AMD EPYC), summing to 25 s.", "Our DFT code, HSE06 single point (4 atoms, 108 k-points): 15 s on 16 vCPUs (AMD EPYC).", "Our DFT code, r²SCAN DFPT Γ-point phonons, permittivity and Born charges with their ground state (4 atoms, 196 k-points, 9×9×9 k-mesh for the density and further k-points of its own for the field's response): 57 s on 16 vCPUs (AMD EPYC).", "pydefect, finite-size charge corrections, 12 runs: 2 to 3 s each on 4 vCPUs (Intel Xeon), summing to 28 s.", "Its runs, timed or not, include those on the perfect crystal, and any on an element, but not those behind its hull of competing phases."]}}